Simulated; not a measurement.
{"material": "monolayer MoSe₂ on Ti(10-11)", "family": "contacts to monolayer semiconductors", "design": {"channel": "MoSe2", "contact": "Ti", "face": "(10-11)"}, "system": "monolayer MoSe₂ on Ti(10-11)", "channel": "MoSe₂", "contact": "Ti", "contact_structure": "hcp", "contact_face": "(10-11)", "method": "One unstrained sheet on a slab of the contact, relaxed in r²SCAN+rVV10 by our DFT code, with 0.1 eV of Gaussian smearing, from a structure that the learned potential PET-MAD had chosen and relaxed. The free sheet's HSE06 band edges, with spin–orbit shifts from r²SCAN in VASP, are placed by the electrostatic potential at the sheet's innermost atoms. The values are the cells' weighted mean.", "check_against_measurements": {"summary": "Against published spectra of 18 monolayers on clean conductors (such as those of Bruix et al.), hole barriers were 0.20 eV off (root mean square, and 0.64 at worst), and the change from one channel to another 0.13 eV off, while three monolayer transistors' electron barriers (Xing et al. and Liu et al.) were 0.16 to 0.63 eV under the calculated ones. The change from one contact to another is much less sure: in those spectra it was 0.23 eV off, no better than predicting no change (0.20), and in devices, mostly of thicker flakes that were calculated as one sheet, it was 0.34 eV off against 0.42, a gain that rests on one laboratory's series, with only 5 of 14 large calculated changes measured at half their size or more. One more measured contact gave no result, as its relaxation didn't settle. A later comparison, with one spectrum each of MoSSe, WSSe, PtTe₂, phosphorene, arsenene and PbI₂ (such as that of Sakano et al.), was worse: their hole barriers were 0.38 eV off (0.73 for phosphorene), and a change of channel 0.41 eV, against 0.73 for predicting none. Beyond those, only the dichalcogenides of Mo and W, PtSe₂, InSe and GaSe were compared. The other properties, the metallic compounds and most of the other contacts weren't.", "properties": {"electron barrier": {"bar": "missed, with an error of 0.23 eV in a change of contact in spectra, against 0.20 for predicting no change, though it met the bar in devices and, over all the spectra, for a change of channel", "least_change_taken_as_resolved": "0.45 eV"}, "hole barrier": {"bar": "missed, with an error of 0.23 eV in a change of contact in spectra, against 0.20 for predicting no change, though it met the bar in devices and, over all the spectra, for a change of channel", "least_change_taken_as_resolved": "0.45 eV"}}, "failed": {"a barrier's change between two contacts, against spectra": "an error in a change of 0.23 eV, against a bar of 0.40 and 0.20 for predicting no change, though it beat that against devices"}}, "limits": "This is an ideal, clean and static contact to an undoped sheet, unlike a metal that is evaporated straight onto one. The free sheet's edges are moved rigidly, which leaves out the contact's screening of the gap and the mixing of their states. Barriers read from transistors can be far lower. Only pure Fe, Co and Ni have spin, and no charge density wave is looked for. The sheet can shift one thin slab's work function by up to about 0.3 eV.", "caution": "Some of these results are doubtful; see the notes after them.", "definitions": "The electron barrier is the sheet's conduction edge less the Fermi level, and the hole barrier the Fermi level less its valence edge. The spacing is between the two facing planes of atoms. The work of separation parts the two without letting either relax.", "free_sheet": {"structure": "2H", "lattice_A": [3.304, 3.304], "ionisation_energy_eV": 5.622, "electron_affinity_eV": 3.817}, "values": {"electron_barrier_eV": 0.943, "hole_barrier_eV": 0.863, "work_function_of_slab_underside_eV": 4.127, "vacuum_level_change_on_adding_sheet_eV": 0.535, "rigid_work_of_separation_J_per_m2": 2.754, "spacing_between_outer_planes_A": 1.832}, "cells": [{"contact_thickness": "8 planes", "contact_strains": [0.0171, -0.0222], "area_A2": 122.88, "weight": 0.5, "values": {"electron_barrier_eV": 0.94, "hole_barrier_eV": 0.865, "work_function_of_slab_underside_eV": 4.123, "vacuum_level_change_on_adding_sheet_eV": 0.538, "rigid_work_of_separation_J_per_m2": 2.736, "spacing_between_outer_planes_A": 1.838}, "largest_force_eV_per_A": 0.013, "structure_from_learned_potential": {"cell_A": [[-3.304, 11.444, 0.0], [-8.259, -8.583, 0.0], [0.0, 0.0, 26.377]], "symbols": ["Mo", "Se", "Se", "Mo", "Se", "Se", "Mo", "Se", "Se", "Mo", "Se", "Se", "Mo", "Se", "Se", "Mo", "Se", "Se", "Mo", "Se", "Se", "Mo", "Se", "Se", "Mo", "Se", "Se", "Mo", "Se", "Se", "Mo", "Se", "Se", "Mo", "Se", "Se", "Mo", "Se", "Se", "Ti", "Ti", "Ti", "Ti", "Ti", "Ti", "Ti", "Ti", "Ti", "Ti", "Ti", "Ti", "Ti", "Ti", "Ti", "Ti", "Ti", "Ti", "Ti", "Ti", "Ti", "Ti", "Ti", "Ti", "Ti", "Ti", "Ti", "Ti", "Ti", "Ti", "Ti", "Ti", "Ti", "Ti", "Ti", "Ti", "Ti", "Ti", "Ti", "Ti", "Ti", "Ti", "Ti", "Ti", "Ti", "Ti", "Ti", "Ti", "Ti", "Ti", "Ti", "Ti", "Ti", "Ti", "Ti", "Ti", "Ti", "Ti", "Ti", "Ti", "Ti", "Ti", "Ti", "Ti"], "positions_A": [[-18.444, -3.11, 17.506], [-18.533, -1.234, 19.24], [-18.494, -1.154, 15.705], [-20.031, -0.11, 17.603], [-20.23, 1.756, 19.256], [-20.271, 1.792, 15.914], [-21.986, 2.661, 17.608], [-21.837, 4.572, 19.236], [-21.86, 4.54, 15.737], [-17.045, -0.051, 17.626], [-16.896, 1.724, 19.377], [-16.959, 1.696, 15.71], [-18.468, 2.51, 17.605], [-18.494, 4.623, 19.063], [-18.521, 4.544, 15.959], [-20.311, 5.637, 17.54], [-20.177, 7.44, 19.229], [-20.008, 7.367, 15.587], [-15.416, 2.71, 17.595], [-15.216, 4.586, 19.232], [-15.143, 4.534, 15.635], [-16.684, 5.629, 17.511], [-16.868, 7.397, 19.266], [-16.812, 7.422, 15.556], [-18.481, 8.171, 17.552], [-18.556, 10.252, 19.138], [-18.566, 10.32, 16.144], [-11.849, 2.675, 17.55], [-11.87, 4.584, 19.151], [-11.901, 4.568, 15.647], [-13.582, 5.38, 17.524], [-13.601, 7.431, 19.083], [-13.568, 7.514, 16.062], [-15.42, 8.529, 17.576], [-15.259, 10.288, 19.351], [-15.33, 10.358, 15.724], [-16.749, 11.275, 17.625], [-16.908, 13.244, 19.18], [-16.976, 13.211, 15.916], [-3.224, 4.17, 13.887], [-5.331, 2.189, 13.96], [-0.479, -0.439, 14.021], [-7.197, -0.12, 14.041], [-2.43, -2.823, 14.056], [-9.364, -2.402, 13.89], [-4.736, -4.698, 13.945], [-6.814, -6.854, 13.797], [-4.579, 6.392, 13.527], [-6.769, 4.464, 13.504], [-1.942, 1.87, 13.578], [-8.628, 2.28, 13.84], [-3.859, -0.323, 13.826], [-2.441, 8.567, 13.724], [-6.061, -2.469, 13.552], [-8.15, -4.59, 13.516], [-2.511, 6.548, 11.684], [-4.575, 4.403, 11.684], [-8.086, -6.684, 11.684], [-6.64, 2.257, 11.684], [-1.891, -0.246, 11.684], [-8.705, 0.111, 11.684], [-3.956, -2.392, 11.684], [-6.021, -4.538, 11.684], [-4.512, 8.474, 11.481], [-6.577, 6.329, 11.481], [-1.828, 3.825, 11.481], [-8.642, 4.183, 11.481], [-3.893, 1.679, 11.481], [-10.706, 2.037, 11.481], [-5.957, -0.466, 11.481], [-8.022, -2.612, 11.481], [-10.596, -0.135, 9.484], [-4.402, 6.302, 9.484], [-7.912, -4.785, 9.484], [-6.467, 4.156, 9.484], [-1.718, 1.653, 9.484], [-8.531, 2.01, 9.484], [-3.782, -0.493, 9.484], [-5.847, -2.639, 9.484], [-1.035, -1.071, 9.067], [-3.1, -3.216, 9.067], [-1.654, 5.724, 9.067], [-5.164, -5.362, 9.067], [-3.719, 3.579, 9.067], [-7.229, -7.508, 9.067], [-5.784, 1.433, 9.067], [-7.849, -0.713, 9.067], [-10.423, 1.764, 7.353], [-4.228, 8.201, 7.353], [-7.738, -2.885, 7.353], [-6.293, 6.056, 7.353], [-1.544, 3.552, 7.353], [-8.358, 3.91, 7.353], [-3.609, 1.406, 7.353], [-5.674, -0.74, 7.353], [-0.861, 0.829, 7.0], [-2.926, -1.317, 7.0], [-9.74, -0.959, 7.0], [-4.991, -3.463, 7.0], [-3.546, 5.478, 7.0], [-7.056, -5.609, 7.0], [-5.61, 3.332, 7.0], [-7.675, 1.186, 7.0]]}, "structure_after_dft": {"cell_A": [[-3.304, 11.444, 0.0], [-8.259, -8.583, 0.0], [0.0, 0.0, 26.377]], "symbols": ["Mo", "Se", "Se", "Mo", "Se", "Se", "Mo", "Se", "Se", "Mo", "Se", "Se", "Mo", "Se", "Se", "Mo", "Se", "Se", "Mo", "Se", "Se", "Mo", "Se", "Se", "Mo", "Se", "Se", "Mo", "Se", "Se", "Mo", "Se", "Se", "Mo", "Se", "Se", "Mo", "Se", "Se", "Ti", "Ti", "Ti", "Ti", "Ti", "Ti", "Ti", "Ti", "Ti", "Ti", "Ti", "Ti", "Ti", "Ti", "Ti", "Ti", "Ti", "Ti", "Ti", "Ti", "Ti", "Ti", "Ti", "Ti", "Ti", "Ti", "Ti", "Ti", "Ti", "Ti", "Ti", "Ti", "Ti", "Ti", "Ti", "Ti", "Ti", "Ti", "Ti", "Ti", "Ti", "Ti", "Ti", "Ti", "Ti", "Ti", "Ti", "Ti", "Ti", "Ti", "Ti", "Ti", "Ti", "Ti", "Ti", "Ti", "Ti", "Ti", "Ti", "Ti", "Ti", "Ti", "Ti", "Ti"], "positions_A": [[-18.448, -3.136, 17.493], [-18.513, -1.202, 19.208], [-18.545, -1.155, 15.655], [-20.065, -0.118, 17.595], [-20.199, 1.809, 19.201], [-20.241, 1.864, 15.973], [-22.07, 2.651, 17.618], [-21.785, 4.63, 19.165], [-21.82, 4.573, 15.772], [-17.033, 0.059, 17.65], [-16.856, 1.771, 19.429], [-16.977, 1.715, 15.679], [-18.344, 2.617, 17.623], [-18.531, 4.639, 19.139], [-18.582, 4.557, 15.83], [-20.183, 5.748, 17.547], [-20.147, 7.522, 19.251], [-19.963, 7.436, 15.613], [-15.4, 2.687, 17.604], [-15.193, 4.632, 19.16], [-15.127, 4.533, 15.697], [-16.831, 5.505, 17.494], [-16.862, 7.396, 19.19], [-16.778, 7.402, 15.546], [-18.506, 8.284, 17.547], [-18.562, 10.327, 19.182], [-18.554, 10.436, 16.144], [-11.86, 2.735, 17.539], [-11.874, 4.625, 19.162], [-11.915, 4.611, 15.646], [-13.518, 5.512, 17.504], [-13.579, 7.483, 19.161], [-13.601, 7.622, 16.054], [-15.344, 8.651, 17.648], [-15.25, 10.349, 19.459], [-15.362, 10.362, 15.735], [-16.707, 11.297, 17.677], [-16.877, 13.283, 19.206], [-16.954, 13.217, 15.917], [-3.175, 4.27, 13.877], [-5.298, 2.252, 14.02], [-0.417, -0.37, 14.063], [-7.192, -0.098, 13.982], [-2.422, -2.681, 13.99], [-9.253, -2.307, 13.93], [-4.563, -4.624, 13.914], [-6.76, -6.672, 13.836], [-4.646, 6.449, 13.513], [-6.754, 4.484, 13.486], [-1.927, 1.929, 13.551], [-8.667, 2.353, 13.799], [-3.825, -0.279, 13.851], [-2.397, 8.584, 13.774], [-6.063, -2.508, 13.566], [-8.252, -4.551, 13.461], [-2.511, 6.548, 11.68], [-4.575, 4.403, 11.68], [-8.086, -6.684, 11.68], [-6.64, 2.257, 11.68], [-1.891, -0.246, 11.68], [-8.705, 0.111, 11.68], [-3.956, -2.392, 11.68], [-6.021, -4.538, 11.68], [-4.512, 8.474, 11.434], [-6.577, 6.329, 11.434], [-1.828, 3.825, 11.434], [-8.642, 4.183, 11.434], [-3.893, 1.679, 11.434], [-10.706, 2.037, 11.434], [-5.957, -0.466, 11.434], [-8.022, -2.612, 11.434], [-10.596, -0.135, 9.494], [-4.402, 6.302, 9.494], [-7.912, -4.785, 9.494], [-6.467, 4.156, 9.494], [-1.718, 1.653, 9.494], [-8.531, 2.01, 9.494], [-3.782, -0.493, 9.494], [-5.847, -2.639, 9.494], [-1.035, -1.071, 9.136], [-3.1, -3.216, 9.136], [-1.654, 5.724, 9.136], [-5.164, -5.362, 9.136], [-3.719, 3.579, 9.136], [-7.229, -7.508, 9.136], [-5.784, 1.433, 9.136], [-7.849, -0.713, 9.136], [-10.423, 1.764, 7.357], [-4.228, 8.201, 7.357], [-7.738, -2.885, 7.357], [-6.293, 6.056, 7.357], [-1.544, 3.552, 7.357], [-8.358, 3.91, 7.357], [-3.609, 1.406, 7.357], [-5.674, -0.74, 7.357], [-0.861, 0.829, 6.988], [-2.926, -1.317, 6.988], [-9.74, -0.959, 6.988], [-4.991, -3.463, 6.988], [-3.546, 5.478, 6.988], [-7.056, -5.609, 6.988], [-5.61, 3.332, 6.988], [-7.675, 1.186, 6.988]]}}, {"contact_thickness": "10 planes", "contact_strains": [0.0171, -0.0222], "area_A2": 122.88, "weight": 0.5, "values": {"electron_barrier_eV": 0.945, "hole_barrier_eV": 0.86, "work_function_of_slab_underside_eV": 4.131, "vacuum_level_change_on_adding_sheet_eV": 0.532, "rigid_work_of_separation_J_per_m2": 2.772, "spacing_between_outer_planes_A": 1.825}, "largest_force_eV_per_A": 0.028, "structure_from_learned_potential": {"cell_A": [[-3.304, 11.444, 0.0], [-8.259, -8.583, 0.0], [0.0, 0.0, 28.617]], "symbols": ["Mo", "Se", "Se", "Mo", "Se", "Se", "Mo", "Se", "Se", "Mo", "Se", "Se", "Mo", "Se", "Se", "Mo", "Se", "Se", "Mo", "Se", "Se", "Mo", "Se", "Se", "Mo", "Se", "Se", "Mo", "Se", "Se", "Mo", "Se", "Se", "Mo", "Se", "Se", "Mo", "Se", "Se", "Ti", "Ti", "Ti", "Ti", "Ti", "Ti", "Ti", "Ti", "Ti", "Ti", "Ti", "Ti", "Ti", "Ti", "Ti", "Ti", "Ti", "Ti", "Ti", "Ti", "Ti", "Ti", "Ti", "Ti", "Ti", "Ti", "Ti", "Ti", "Ti", "Ti", "Ti", "Ti", "Ti", "Ti", "Ti", "Ti", "Ti", "Ti", "Ti", "Ti", "Ti", "Ti", "Ti", "Ti", "Ti", "Ti", "Ti", "Ti", "Ti", "Ti", "Ti", "Ti", "Ti", "Ti", "Ti", "Ti", "Ti", "Ti", "Ti", "Ti", "Ti", "Ti", "Ti", "Ti", "Ti", "Ti", "Ti", "Ti", "Ti", "Ti", "Ti", "Ti", "Ti", "Ti", "Ti", "Ti", "Ti", "Ti", "Ti", "Ti"], "positions_A": [[-10.896, 0.74, 19.765], [-10.916, 2.794, 21.323], [-10.886, 2.876, 18.306], [-12.738, 3.89, 19.818], [-12.574, 5.65, 21.591], [-12.65, 5.718, 17.968], [-14.067, 6.637, 19.867], [-14.222, 8.606, 21.422], [-14.288, 8.572, 18.156], [-9.09, 3.843, 19.841], [-9.287, 5.704, 21.496], [-9.329, 5.743, 18.142], [-11.041, 6.604, 19.847], [-10.893, 8.518, 21.474], [-10.916, 8.49, 17.981], [-12.469, 9.486, 19.792], [-12.49, 11.391, 21.395], [-12.521, 11.374, 17.881], [-7.526, 6.454, 19.845], [-7.551, 8.569, 21.304], [-7.574, 8.489, 18.203], [-9.366, 9.584, 19.781], [-9.235, 11.387, 21.47], [-9.061, 11.314, 17.826], [-10.808, 12.275, 19.745], [-10.897, 14.156, 21.475], [-10.856, 14.235, 17.946], [-4.47, 6.653, 19.837], [-4.272, 8.531, 21.473], [-4.198, 8.478, 17.878], [-5.74, 9.576, 19.753], [-5.926, 11.342, 21.509], [-5.868, 11.366, 17.795], [-7.538, 12.116, 19.794], [-7.614, 14.198, 21.38], [-7.623, 14.266, 18.386], [-9.405, 15.34, 19.866], [-9.257, 17.115, 21.617], [-9.318, 17.084, 17.952], [-3.035, 3.98, 16.298], [-5.347, 2.109, 16.184], [-0.533, -0.471, 16.128], [-7.428, -0.054, 16.037], [-2.642, -2.444, 16.206], [-9.35, -2.222, 16.261], [-4.501, -4.755, 16.281], [-6.656, -7.065, 16.134], [-4.471, 6.477, 16.077], [-6.68, 4.331, 15.795], [-1.892, 1.745, 15.77], [-8.764, 2.202, 15.755], [-4.083, -0.176, 15.742], [-2.562, 8.671, 15.817], [-5.934, -2.359, 16.093], [-7.988, -4.678, 15.996], [-2.511, 6.548, 13.925], [-4.575, 4.403, 13.925], [-8.086, -6.684, 13.925], [-6.64, 2.257, 13.925], [-1.891, -0.246, 13.925], [-8.705, 0.111, 13.925], [-3.956, -2.392, 13.925], [-6.021, -4.538, 13.925], [-4.512, 8.474, 13.706], [-6.577, 6.329, 13.706], [-1.828, 3.825, 13.706], [-8.642, 4.183, 13.706], [-3.893, 1.679, 13.706], [-10.706, 2.037, 13.706], [-5.957, -0.466, 13.706], [-8.022, -2.612, 13.706], [-10.596, -0.135, 11.741], [-4.402, 6.302, 11.741], [-7.912, -4.785, 11.741], [-6.467, 4.156, 11.741], [-1.718, 1.653, 11.741], [-8.531, 2.01, 11.741], [-3.782, -0.493, 11.741], [-5.847, -2.639, 11.741], [-1.035, -1.071, 11.36], [-3.1, -3.216, 11.36], [-1.654, 5.724, 11.36], [-5.164, -5.362, 11.36], [-3.719, 3.579, 11.36], [-7.229, -7.508, 11.36], [-5.784, 1.433, 11.36], [-7.849, -0.713, 11.36], [-10.423, 1.764, 9.498], [-4.228, 8.201, 9.498], [-7.738, -2.885, 9.498], [-6.293, 6.056, 9.498], [-1.544, 3.552, 9.498], [-8.358, 3.91, 9.498], [-3.609, 1.406, 9.498], [-5.674, -0.74, 9.498], [-0.861, 0.829, 9.062], [-2.926, -1.317, 9.062], [-9.74, -0.959, 9.062], [-4.991, -3.463, 9.062], [-3.546, 5.478, 9.062], [-7.056, -5.609, 9.062], [-5.61, 3.332, 9.062], [-7.675, 1.186, 9.062], [-10.249, 3.663, 7.375], [-4.055, 10.1, 7.375], [-7.565, -0.986, 7.375], [-6.119, 7.955, 7.375], [-9.63, -3.132, 7.375], [-8.184, 5.809, 7.375], [-3.435, 3.306, 7.375], [-5.5, 1.16, 7.375], [-8.947, -5.855, 7.0], [-2.752, 0.582, 7.0], [-9.566, 0.94, 7.0], [-4.817, -1.564, 7.0], [-3.372, 7.377, 7.0], [-6.882, -3.709, 7.0], [-5.437, 5.231, 7.0], [-7.501, 3.086, 7.0]]}, "structure_after_dft": {"cell_A": [[-3.304, 11.444, 0.0], [-8.259, -8.583, 0.0], [0.0, 0.0, 28.617]], "symbols": ["Mo", "Se", "Se", "Mo", "Se", "Se", "Mo", "Se", "Se", "Mo", "Se", "Se", "Mo", "Se", "Se", "Mo", "Se", "Se", "Mo", "Se", "Se", "Mo", "Se", "Se", "Mo", "Se", "Se", "Mo", "Se", "Se", "Mo", "Se", "Se", "Mo", "Se", "Se", "Mo", "Se", "Se", "Ti", "Ti", "Ti", "Ti", "Ti", "Ti", "Ti", "Ti", "Ti", "Ti", "Ti", "Ti", "Ti", "Ti", "Ti", "Ti", "Ti", "Ti", "Ti", "Ti", "Ti", "Ti", "Ti", "Ti", "Ti", "Ti", "Ti", "Ti", "Ti", "Ti", "Ti", "Ti", "Ti", "Ti", "Ti", "Ti", "Ti", "Ti", "Ti", "Ti", "Ti", "Ti", "Ti", "Ti", "Ti", "Ti", "Ti", "Ti", "Ti", "Ti", "Ti", "Ti", "Ti", "Ti", "Ti", "Ti", "Ti", "Ti", "Ti", "Ti", "Ti", "Ti", "Ti", "Ti", "Ti", "Ti", "Ti", "Ti", "Ti", "Ti", "Ti", "Ti", "Ti", "Ti", "Ti", "Ti", "Ti", "Ti", "Ti", "Ti"], "positions_A": [[-10.83, 0.87, 19.74], [-10.886, 2.84, 21.397], [-10.924, 2.982, 18.303], [-12.665, 4.003, 19.894], [-12.56, 5.706, 21.697], [-12.684, 5.708, 17.976], [-14.019, 6.658, 19.917], [-14.195, 8.637, 21.451], [-14.269, 8.568, 18.148], [-9.113, 3.822, 19.821], [-9.251, 5.741, 21.433], [-9.296, 5.812, 18.2], [-11.121, 6.59, 19.854], [-10.837, 8.565, 21.403], [-10.873, 8.512, 18.013], [-12.486, 9.521, 19.778], [-12.486, 11.422, 21.393], [-12.537, 11.387, 17.909], [-7.396, 6.552, 19.861], [-7.581, 8.572, 21.38], [-7.627, 8.492, 18.071], [-9.231, 9.677, 19.785], [-9.204, 11.455, 21.487], [-9.003, 11.362, 17.851], [-10.801, 12.244, 19.722], [-10.874, 14.175, 21.438], [-10.908, 14.208, 17.844], [-4.452, 6.614, 19.839], [-4.247, 8.565, 21.392], [-4.182, 8.468, 17.935], [-5.887, 9.45, 19.734], [-5.916, 11.331, 21.44], [-5.828, 11.342, 17.775], [-7.557, 12.21, 19.788], [-7.615, 14.259, 21.42], [-7.606, 14.366, 18.392], [-9.394, 15.436, 19.887], [-9.212, 17.146, 21.664], [-9.34, 17.083, 17.916], [-3.04, 4.103, 16.236], [-5.196, 2.187, 16.163], [-0.48, -0.382, 16.117], [-7.389, 0.145, 16.106], [-2.609, -2.387, 16.263], [-9.288, -2.166, 16.295], [-4.5, -4.738, 16.225], [-6.557, -6.99, 16.197], [-4.429, 6.508, 16.105], [-6.685, 4.3, 15.784], [-1.961, 1.797, 15.746], [-8.864, 2.25, 15.649], [-4.07, -0.154, 15.715], [-2.531, 8.722, 15.788], [-5.966, -2.291, 16.049], [-7.927, -4.679, 16.055], [-2.511, 6.548, 13.928], [-4.575, 4.403, 13.928], [-8.086, -6.684, 13.928], [-6.64, 2.257, 13.928], [-1.891, -0.246, 13.928], [-8.705, 0.111, 13.928], [-3.956, -2.392, 13.928], [-6.021, -4.538, 13.928], [-4.512, 8.474, 13.659], [-6.577, 6.329, 13.659], [-1.828, 3.825, 13.659], [-8.642, 4.183, 13.659], [-3.893, 1.679, 13.659], [-10.706, 2.037, 13.659], [-5.957, -0.466, 13.659], [-8.022, -2.612, 13.659], [-10.596, -0.135, 11.743], [-4.402, 6.302, 11.743], [-7.912, -4.785, 11.743], [-6.467, 4.156, 11.743], [-1.718, 1.653, 11.743], [-8.531, 2.01, 11.743], [-3.782, -0.493, 11.743], [-5.847, -2.639, 11.743], [-1.035, -1.071, 11.379], [-3.1, -3.216, 11.379], [-1.654, 5.724, 11.379], [-5.164, -5.362, 11.379], [-3.719, 3.579, 11.379], [-7.229, -7.508, 11.379], [-5.784, 1.433, 11.379], [-7.849, -0.713, 11.379], [-10.423, 1.764, 9.511], [-4.228, 8.201, 9.511], [-7.738, -2.885, 9.511], [-6.293, 6.056, 9.511], [-1.544, 3.552, 9.511], [-8.358, 3.91, 9.511], [-3.609, 1.406, 9.511], [-5.674, -0.74, 9.511], [-0.861, 0.829, 9.134], [-2.926, -1.317, 9.134], [-9.74, -0.959, 9.134], [-4.991, -3.463, 9.134], [-3.546, 5.478, 9.134], [-7.056, -5.609, 9.134], [-5.61, 3.332, 9.134], [-7.675, 1.186, 9.134], [-10.249, 3.663, 7.367], [-4.055, 10.1, 7.367], [-7.565, -0.986, 7.367], [-6.119, 7.955, 7.367], [-9.63, -3.132, 7.367], [-8.184, 5.809, 7.367], [-3.435, 3.306, 7.367], [-5.5, 1.16, 7.367], [-8.947, -5.855, 6.992], [-2.752, 0.582, 6.992], [-9.566, 0.94, 6.992], [-4.817, -1.564, 6.992], [-3.372, 7.377, 6.992], [-6.882, -3.709, 6.992], [-5.437, 5.231, 6.992], [-7.501, 3.086, 6.992]]}}], "notes_on_the_results": {"notes": ["in the first cell, the atoms of the sheet's lowest plane differ in height by 0.6 Å, so the barriers are means over unlike places", "in the second cell, the atoms of the sheet's lowest plane differ in height by 0.6 Å, so the barriers are means over unlike places", "a bond in the sheet has changed by over 10%, so the barriers only say where the free sheet's edges would lie"]}, "run_times": ["starting structure from the learned potential PET-MAD, 2 runs (103 to 119 atoms): 87 to 105 s each on 16 vCPUs (AMD EPYC).", "r²SCAN+rVV10 relaxation in our DFT code, 2 runs (103 to 119 atoms): 648 to 1,466 s each on 60 vCPUs (AMD EPYC).", "r²SCAN+rVV10 single point in our DFT code, 2 runs (103 to 119 atoms): 247 to 341 s each on 60 vCPUs (AMD EPYC, Intel Xeon).", "r²SCAN+rVV10 single points on the whole and its two parts in our DFT code, 2 runs (103 to 119 atoms): 214 to 240 s each on 60 vCPUs (AMD EPYC)."]}